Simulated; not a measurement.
{"formula": "AgGaTe2", "space_group": "I-42d", "property": "the optical frequencies, with the atoms that move in each", "method": {"name": "lattice dynamics at Γ, starting from the crystal as relaxed in PBE0", "program": "our DFT code", "run_in": "PBE0", "as_run": ["Our DFT code calculated the vibrations at Γ by perturbation theory in PBE0, for the relaxed crystal. The force constants come from a coarser k-mesh than usual, and are corrected by the change that r²SCAN shows between the two."], "in_general": "The harmonic frequencies at the zone centre of the primitive cell are calculated in the ground state's own method and magnetic order, for a metal or an insulator. They leave out the longitudinal shift, anharmonicity and the rest of the zone, so they can't show that a crystal is stable. Against 15 or more crystals' measurements, r²SCAN's and HSE06's highest frequency was typically 2 or 3% off, more if soft. Our DFT code gives the force constants, or VASP the forces on displaced atoms, from which our own scripts take them. The scripts impose the crystal's symmetry and the acoustic sum rule, and find the modes."}, "notes": ["Our DFT code calculated the vibrations at Γ by perturbation theory in PBE0, for the relaxed crystal. The force constants come from a coarser k-mesh than usual, and are corrected by the change that r²SCAN shows between the two."], "values": {"lowest_optical_vibration_at_Γ_in_cm⁻¹": 34, "highest_vibration_at_Γ_without_the_longitudinal_shift_in_cm⁻¹": 205}, "structure": {"cell": {"a": 6.375, "c": 12.128}, "sites": [["Ag", "4a", 0, 0, 0], ["Ga", "4b", 0, 0, 0.5], ["Te", "8d", 0.2714, 0.25, 0.125]], "relaxed_in": "PBE0", "starting_structure": "a measured one from the Crystallography Open Database"}, "notes_on_the_results": {"notes": ["Optical vibrations at Γ in cm⁻¹, each with the element that has the largest share of its kinetic energy: 34 (×2, 55% Ag), 55 (43% Ag), 58 (69% Ag), 69 (×2, 46% Te), 111 (×2, 57% Ag), 120 (100% Te), 127 (100% Te), 128 (55% Te), 129 (64% Te), 131 (×2, 60% Te), 144 (100% Te), 197 (×2, 60% Ga), 198 (56% Ga), 203 (78% Ga), 205 (×2, 77% Ga). In a polar crystal these are the transverse frequencies.", "Each element's frequency in cm⁻¹, if one of its atoms moved in every primitive cell, all in step, with the other atoms held, as a root mean square over sites and directions: Ag 87, Ga 171 and Te 124. The root mean square of all the frequencies at Γ, with the three acoustic ones as zero, is 130 cm⁻¹."]}, "run_times": {"this_calculation": ["Our DFT code, PBE0 DFPT Γ-point phonons with their ground state (8 atoms, 16 k-points): 4.7 min on 16 vCPUs (AMD EPYC).", "Our DFT code, r²SCAN DFPT Γ-point phonons with their ground state (8 atoms, 16 k-points): 77 s on 4 vCPUs (AMD EPYC).", "Our DFT code, r²SCAN DFPT Γ-point phonons with their ground state (8 atoms, 147 k-points): 2.4 min on 16 vCPUs (AMD EPYC).", "Together these used 2.0 vCPU-hours."]}}